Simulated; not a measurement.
{"formula": "Zn2InGa", "space_group": "Cmcm", "property": "Bader charges", "method": {"name": "r²SCAN, with Bader's analysis of the density", "program": "our DFT code", "known_error": "In our tests on over 100 crystals, our DFT code's and VASP's mean charges of an element differed by 0.01 e in the median, and by about 0.3 e at most, in perchlorates, where our DFT code's match a calculation with all the electrons."}, "notes": ["A Bader charge is not an oxidation state: in a salt it's usually smaller, and in an alloy it also counts how the atoms share the space.", "Our own script averages the atoms' charges, and gives any maximum of the density on a bond between two like atoms of a non-metal or metalloid to those atoms.", "Electrons between the atoms, as in an electride, count as an atom's unless the density has a maximum there."], "structure": {"cell": {"a": 4.106, "b": 10.376, "c": 6.945}, "sites": [["Zn", "8f", 0, 0.1264, 0.0591], ["In", "4c", 0, 0.4507, 0.25], ["Ga", "4c", 0, 0.7392, 0.25]], "relaxed_in": "r²SCAN", "starting_structure": "a calculated one from the Alexandria database"}, "values": {"mean_charges_e": {"Zn": -0.03, "In": 0.28, "Ga": -0.21}, "mean_basin_volumes_Å3": {"Zn": 16.7, "In": 22.1, "Ga": 18.6}}, "ground_state": {"method": "r²SCAN", "program": "our DFT code", "energy_above_hull_meV_per_atom": 92, "magnetic_order": "none"}, "run_times": {"this_property": ["Our DFT code, r²SCAN single point with Bader charges (8 atoms, 600 k-points): 29 s on 4 vCPUs (AMD EPYC)."]}}